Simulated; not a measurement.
{"formula": "Ca2CuZn3Ga4", "space_group": "P-4m2", "property": "Bader charges", "method": {"name": "r²SCAN, with Bader's analysis of the density", "program": "our DFT code", "known_error": "In our tests on over 100 crystals, our DFT code's and VASP's mean charges of an element differed by 0.01 e in the median, and by about 0.3 e at most, in perchlorates, where our DFT code's match a calculation with all the electrons."}, "notes": ["Sites are numbered by element in the order of the structure's list, and are given only where an element's atoms differ by 0.05 e or more.", "A Bader charge is not an oxidation state: in a salt it's usually smaller, and in an alloy it also counts how the atoms share the space.", "Our own script averages the atoms' charges, and gives any maximum of the density on a bond between two like atoms of a non-metal or metalloid to those atoms.", "Electrons between the atoms, as in an electride, count as an atom's unless the density has a maximum there."], "values": {"mean_charges_e": {"Ca": 1.4, "Cu": -0.39, "Zn": -0.34, "Ga": -0.35}, "charges_of_unlike_sites_e": {"Zn1": -0.17, "Zn2": -0.42, "Ga1": -0.25, "Ga2": -0.25, "Ga3": -0.45}, "mean_basin_volumes_Å3": {"Ca": 14.3, "Cu": 17.4, "Zn": 18.8, "Ga": 20.6}}, "structure": {"cell": {"a": 4.163, "c": 10.674}, "sites": [["Ca", "2g", 0, 0.5, 0.243], ["Cu", "1a", 0, 0, 0], ["Zn", "1b", 0.5, 0.5, 0], ["Zn", "2g", 0, 0.5, 0.6409], ["Ga", "1c", 0.5, 0.5, 0.5], ["Ga", "1d", 0, 0, 0.5], ["Ga", "2g", 0, 0.5, 0.8728]], "relaxed_in": "r²SCAN", "starting_structure": "a calculated one from the Alexandria database"}, "ground_state": {"method": "r²SCAN", "program": "our DFT code", "energy_above_hull_meV_per_atom": 44, "magnetic_order": "none"}, "run_times": {"this_property": ["Our DFT code, r²SCAN single point with Bader charges (10 atoms, 486 k-points): 49 s on 4 vCPUs (AMD EPYC)."]}}